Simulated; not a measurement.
{"formula": "Sc5Pt3", "space_group": "P4/ncc", "property": "magnetic ground state among collinear orders", "method": {"name": "r²SCAN", "program": "dft", "known_error": "On metals with no moment on V to Ni or in an f shell in our tests, it told rightly whether a magnet has a net moment or is an antiferromagnet in 4 of 7, gave moments to 7 of 18 that have no magnetic order, and made weak magnets' moments several times too large. Its competing phases and elements may have used any of our builds. Put on one zero, their energies agreed within 0.13 meV per atom in nine of ten, but about one magnetic run in fifty ended in another state."}, "notes": ["The moments are spins alone, and a site's is that within a sphere whose radius is about 0.4 of its atom's shortest bond.", "A label such as Sc2 counts that element's sites, in the structure's order.", "The values with spin–orbit coupling rest on a further run, with no atom moved and the spins started along c. All the others leave it out.", "This is the lowest state found from eight collinear starts."], "caution": "Some of these results are doubtful; see the notes after them.", "structure": {"origin_choice": 2, "cell": {"a": 10.479, "c": 5.811}, "sites": [["Sc", "4b", 0.75, 0.25, 0], ["Sc", "16g", 0.0389, 0.1637, 0.137], ["Pt", "4c", 0.25, 0.25, 0.3932], ["Pt", "8f", 0.0943, 0.9057, 0.25]], "relaxed_in": "r²SCAN", "starting_structure": "a calculated one from the Alexandria database"}, "values": {"magnetic_order": "ferromagnetic", "kind_of_order_is_decided_in_this_method": false, "net_moment_μB_per_formula_unit": 0.31, "magnetisation_T": 0.022, "site_moments_μB": {"Sc2": 0.05}, "spin_polarisation_at_fermi_level_percent": -2, "with_spin_orbit": {"net_spin_moment_μB_per_formula_unit": 0.0}, "without_it_on_the_same_k_points": {"net_spin_moment_μB_per_formula_unit": 0.35}}, "ground_state": {"method": "r²SCAN", "program": "dft", "energy_above_hull_meV_per_atom": 22}, "notes_on_the_results": {"notes": ["Its moments are too faint for the states to be ranked, so the kind of order isn't decided.", "The polarisation is averaged over about 0.1 eV, and is negative since it favours the minority spin.", "DFT often gives a metal weak moments that the real one lacks, so this one's may not be real.", "Its states at the Fermi level have no value with spin–orbit coupling, since the ground state and the further runs with it and without it don't all have the same net moment, which may or may not be the coupling's doing.", "The moments vanish in a run with spin–orbit coupling, so the magnetic order that is given may exist only without it."]}}